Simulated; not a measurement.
{"formula": "Ca2RhCuN", "space_group": "P4/mmm", "property": "electric field gradients and quadrupole couplings", "method": {"name": "r²SCAN", "program": "dft", "known_error": "In our tests on 74 crystals, 83 quadrupole couplings of various elements lay typically 10% from the measured ones, and within 25% four times in five, though small ones can be far off."}, "notes": ["The gradients are for atoms at rest. Vzz is the tensor's principal value of largest size. A coupling is the size of eQVzz/h, for the isotope's tabulated quadrupole moment Q (Stone, IAEA, INDC(NDS)-0833, 2021)."], "caution": "Some of these results are doubtful; see the notes after them.", "values": {"sites": {"Ca": {"Vzz_1e21_V_per_m2": -4.81, "asymmetry": 0.48, "isotope": "43Ca", "quadrupole_coupling_size_MHz": 4.74, "highest_NQR_line_MHz": 0.993}, "Rh": {"Vzz_1e21_V_per_m2": -15.3, "asymmetry": 0.0}, "Cu": {"Vzz_1e21_V_per_m2": -0.41, "asymmetry": 0.0, "Vzz_axis": "along c", "isotope": "63Cu", "quadrupole_coupling_size_MHz": 2.18, "highest_NQR_line_MHz": 1.09}, "N": {"Vzz_1e21_V_per_m2": -3.03, "asymmetry": 0.0, "isotope": "14N", "quadrupole_coupling_size_MHz": 1.5, "highest_NQR_line_MHz": 1.12}}}, "structure": {"cell": {"a": 4.951, "c": 3.773}, "sites": [["Ca", "2e", 0, 0.5, 0.5], ["Rh", "1a", 0, 0, 0], ["Cu", "1c", 0.5, 0.5, 0], ["N", "1b", 0, 0, 0.5]], "relaxed_in": "r²SCAN", "starting_structure": "a calculated one from the Alexandria database"}, "ground_state": {"method": "r²SCAN", "program": "dft", "energy_above_hull_meV_per_atom": 127, "magnetic_order": "none"}, "notes_on_the_results": {"notes": ["At Cu, a coarser mesh of k-points changes the gradient by 22%.", "By Löwdin's projections, Cu's d orbitals hold 9.82 electrons, and dxy + dx²−y² − (dxz + dyz)/2 − dz² is +0.02, with z along the axis of Vzz. These counts move charge from anions to cations, so they compare only between sites with like neighbours, and to about 0.03 electron. A positive imbalance makes Vzz more positive, but uneven p orbitals, which aren't counted, often outweigh it.", "At Ca, Rh and N, a coarser mesh of k-points may change the gradient by up to a quarter, or by 0.04 × 10²¹ V/m² where it is small."]}, "run_times": {"this_property": ["r²SCAN single point with electric field gradients, 2 runs (5 atoms): 24 s (1,944 k-points) and 45 s (4,312 k-points) on 4 vCPUs (Intel Xeon).", "r²SCAN single point (5 atoms, 882 k-points): 15 s on 4 vCPUs (Intel Xeon).", "Together these used 5.6 vCPU-minutes."]}}